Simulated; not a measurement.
{"formula": "Sc3IBr7", "space_group": "Cm", "property": "magnetic ground state among collinear orders", "method": {"name": "r²SCAN+rVV10", "program": "dft", "known_error": "On oxides and halides that come out as metals without a U in our tests, it told rightly whether a magnet has a net moment or is an antiferromagnet in 25 of 44, and gave moments to 32 of 38 that have no magnetic order. Its competing phases and elements may have used any of our builds. Put on one zero, their energies agreed within 0.13 meV per atom in nine of ten, but about one magnetic run in fifty ended in another state."}, "notes": ["The moments are spins alone, and a site's is that within a sphere whose radius is about 0.4 of its atom's shortest bond.", "A label such as Sc1 counts that element's sites, in the structure's order.", "The values with spin–orbit coupling rest on a further run, with no atom moved and the spins started along c. All the others leave it out.", "The polarisation is averaged over about 0.1 eV.", "Without a U, r²SCAN+rVV10 can turn an insulating oxide or halide with moments into a metal.", "r²SCAN+rVV10 can give a metal moments that are too large, or that the real one lacks, and can choose the wrong order."], "caution": "Some of these results are doubtful; see the notes after them.", "values": {"magnetic_order": "ferromagnetic", "kind_of_order_is_decided_in_this_method": false, "net_moment_μB_per_formula_unit": 1.0, "magnetisation_T": 0.035, "site_moments_μB": {"Sc1": 0.23, "Sc2": 0.22}, "spin_polarisation_at_fermi_level_percent": 100, "whole_band_gap_of_the_insulating_spin_eV": 3.14, "with_spin_orbit": {"sizes_of_spin_moments_μB": {"Sc": 0.22}, "net_spin_moment_μB_per_formula_unit": 1.0}, "without_it_on_the_same_k_points": {"sizes_of_spin_moments_μB": {"Sc": 0.22}, "net_spin_moment_μB_per_formula_unit": 1.0}, "list_of_orders": [{"order": "parallel spins", "energy_meV_per_magnetic_atom": 0}, {"order": "spins opposed in all of the Sc2–Sc2 pairs at 6.42 Å and none at 6.67 Å", "energy_meV_per_magnetic_atom": 1.5}, {"order": "no moments", "energy_meV_per_magnetic_atom": 15.0}, {"order": "spins opposed in all of the Sc2–Sc2 pairs at 6.42 Å and all at 6.67 Å (0.2 μB on only 2/3 of the Sc)", "energy_meV_per_magnetic_atom": 17.1}]}, "structure": {"cell": {"a": 13.369, "b": 7.719, "c": 9.143, "beta": 135.39}, "sites": [["Sc", "2a", 0, 0, 0], ["Sc", "4b", 0.2493, 0.2485, 0.0038], ["I", "2a", 0.6919, 0, 0.7131], ["Br", "2a", 0.2148, 0, 0.7711], ["Br", "2a", 0.2883, 0, 0.2555], ["Br", "2a", 0.7857, 0, 0.2365], ["Br", "4b", 0.0268, 0.2421, 0.2326], ["Br", "4b", 0.4713, 0.256, 0.7683]], "relaxed_in": "r²SCAN+rVV10", "starting_structure": "a calculated one from the Alexandria database"}, "ground_state": {"method": "r²SCAN+rVV10", "program": "dft", "energy_above_hull_meV_per_atom": 18}, "notes_on_the_results": {"notes": ["By their coarse meshes of k-points, the list's energies can be several meV off.", "The magnetic order is undecided, since the lowest states are too close to rank with confidence. One of them has opposed spins and no net moment, and the values are for another.", "This is the lowest state found from 16 collinear starts. The list's distances and energies, per Sc, are from rougher runs with fewer k-points, on the structure relaxed from parallel spins. With the two compared states relaxed and with the full k-points, the best other state lies 0.2 meV per Sc higher.", "The ground state's Fermi level lies about 0.2 eV above a gap of about 2.7 eV, with 1 electron between them for every 11 atoms. It is a half-metal, with its gap in the minority spin."]}}